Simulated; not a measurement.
{"formula": "Ca3Al2N4", "space_group": "C2/c", "property": "point defect", "of": {"defect": "Si on Al's site"}, "method": {"name": "DD-RSH-CAM supercell at one k-point, with the atoms held where r²SCAN left them after a search in PBEsol, and corrected for its size", "program": "VASP 6.6.1, with our DFT code for the band gap and the permittivities, and pydefect 0.10.1 for the correction", "known_error": "Seventeen donors' levels were 0.19 eV from measured ones on average, but the six deeper than 0.1 eV were 0.4 off and the worst 1.7."}, "notes": ["Charges from +1 to −1 were calculated, in a supercell of 72 atoms whose images lie 9.9 Å apart. There, at one mean-value k-point, away from Γ, VASP relaxed nine defect structures with PBEsol, and then, with r²SCAN, the best at each charge that the defect held. A relaxation stops, often at its first step in the second functional, once it is predicted to gain under 4 meV more in the first or 8 meV in the second, and that gain is counted. One that runs out of steps may have up to 50 meV left. The size correction (after Kumagai and Oba) uses a static permittivity of 15 to 20 by axis.", "Only the nearest neighbours are listed, so longer bonds may be left out.", "A shallow level's depth isn't the hybrid's own, since the model takes its mass and permittivity from the study in r²SCAN.", "The remaining notes are on the crystal's structure and ground state.", "The gap in r²SCAN is typically 20 to 30% too narrow, by our tests."], "caution": "Some of these results are doubtful; see the notes after them.", "values": {"host_band_gap_eV": 4.49, "stable_charges": [1, 0], "transition_levels": [{"charges": "+1/0", "above_valence_band_eV": 4.43, "below_conduction_band_eV": 0.06, "kind": "shallow donor"}]}, "structure": {"cell": {"a": 10.553, "b": 8.23, "c": 5.495, "beta": 92.14}, "sites": [["Ca", "4e", 0, 0.1014, 0.25], ["Ca", "8f", 0.1157, 0.362, 0.546], ["Al", "8f", 0.2047, 0.1187, 0.912], ["N", "8f", 0.1221, 0.319, 0.0194], ["N", "8f", 0.1632, 0.0734, 0.5817]], "relaxed_in": "r²SCAN", "starting_structure": "a measured one from the Crystallography Open Database"}, "ground_state": {"method": "r²SCAN", "program": "our DFT code", "energy_above_hull_meV_per_atom": 0, "magnetic_order": "none"}, "notes_on_the_results": {"notes": ["VASP then ran DD-RSH-CAM on three of the defect's structures and on the perfect cell, with the atoms held. Those are the states that were stable in r²SCAN or might become so, and the hybrid hasn't tested any other charge. The valence-band top is the perfect cell's highest level, moved by r²SCAN's step from its k-point to the true top, and the gap of 4.5 eV is DD-RSH-CAM's by our DFT code. DD-RSH-CAM's share of exact exchange falls from 100% at short range to 20% at long range, which is the inverse of the crystal's electronic permittivity, and is half way between at 0.3 Å.", "As the Fermi level rises through the gap, the defect's charge goes from +1 to 0. (+1/0) is shallow: no deeper state of its electron was found, and a hydrogen-like model with a calculated band mass of 1.3 free-electron masses binds it by roughly 0.063 eV. No negative state was found to be stable in the gap (though −1 misses by only 0.06 eV).", "Counting from the valence-band top, the study from r²SCAN's energies, in HSE06's gap of 3.7 eV, has (+1/0) shallow, about 0.063 eV from the conduction-band bottom by a hydrogen-like model.", "At a charge of +1, it has 4 N at 1.77 to 1.81 Å, where Al had 4 N at 1.89 to 1.97 Å.", "In DD-RSH-CAM some of the charge is in a band at a charge of 0, so that state is left out.", "These further numbers aren't settled. A state at a charge of 0 isn't counted, since some of the charge is in a band. If it is counted, then by DD-RSH-CAM's own states, at +1, 0 and −1, (+1/0) lies 0.36 eV below the conduction-band bottom. The energy of so spread an electron depends on the cell. At its one k-point, the perfect crystal's lowest empty level lies 0.19 eV above the conduction-band bottom, and the electron gains up to 0.36 eV by exchange with itself.", "Another form of this crystal is 5 meV per atom lower, so this one may be unstable to a distortion that this supercell can't hold."]}, "run_times": {"this_property": ["Our DFT code, r²SCAN DFPT permittivity and Born charges with their ground state (18 atoms, 72 k-points, further k-points of its own for the field's response): 42 s on 4 vCPUs (Intel Xeon 6975P-C).", "Our DFT code, RPA@r²SCAN dielectric matrix at one q-point with its ground state (18 atoms, 2 k-points, 995 empty bands, 150 eV screening cutoff): 17 s on 16 vCPUs (AMD EPYC).", "Our DFT code, DD-RSH-CAM single point (18 atoms, 50 k-points): 84 s on 16 vCPUs (AMD EPYC).", "Our DFT code, DD-RSH-CAM's screened stand-in single point with band energies (18 atoms, 50 k-points, bands at 2 k-points): 2.0 min on 16 vCPUs (AMD EPYC).", "Our DFT code, r²SCAN single point (18 atoms, 48 k-points): 7 s on 4 vCPUs (AMD EPYC).", "Our DFT code, HSE06 single point with band energies (18 atoms, 50 k-points, bands at 2 k-points): 86 s on 16 vCPUs (AMD EPYC).", "Our DFT code, r²SCAN single point with band energies (18 atoms, 90 k-points, bands at 4 k-points): 13 s on 4 vCPUs (AMD EPYC).", "Our DFT code, r²SCAN DFPT Γ-point phonons, permittivity and Born charges with their ground state (18 atoms, 72 k-points, further k-points of its own for the field's response): 33 s on 16 vCPUs (AMD EPYC).", "pydefect, finite-size charge corrections, 10 runs: 2 to 3 s each on 4 vCPUs, summing to 26 s.", "Its runs, timed or not, include those on the perfect crystal, and the semilocal search for the defect's structures."]}}